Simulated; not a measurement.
{"formula": "RaY2Si2S8", "space_group": "Cc", "property": "electric field gradients and quadrupole couplings", "method": {"name": "r²SCAN", "program": "dft", "known_error": "In our tests on 74 crystals, 83 quadrupole couplings of various elements lay typically 10% from the measured ones, and within 25% four times in five, though small ones can be far off."}, "notes": ["The gradients are for atoms at rest. Vzz is the tensor's principal value of largest size. A coupling is the size of eQVzz/h, for the isotope's tabulated quadrupole moment Q (Stone, IAEA, INDC(NDS)-0833, 2021). A site's number counts its element's sites in the structure's order.", "We haven't compared a gradient at Ra with measurement, so the known error doesn't cover it.", "The values leave out spin–orbit coupling.", "The remaining notes are on the crystal's structure and ground state.", "Nearly all the compounds of Ra from which the hull is built are copies of like elements' compounds, so a missing competing phase is likelier than usual.", "The gap in r²SCAN is typically 20 to 30% too narrow, by our tests."], "caution": "Some of these results are doubtful; see the notes after them.", "values": {"sites": {"Ra": {"Vzz_1e21_V_per_m2": 12.2, "asymmetry": 0.33}, "Y1": {"Vzz_1e21_V_per_m2": 4.94, "asymmetry": 0.88}, "Y2": {"Vzz_1e21_V_per_m2": -7.15, "asymmetry": 0.46}, "Si1": {"Vzz_1e21_V_per_m2": -2.25, "asymmetry": 0.54}, "Si2": {"Vzz_1e21_V_per_m2": 1.25, "asymmetry": 0.61}, "S1": {"Vzz_1e21_V_per_m2": 8.44, "asymmetry": 0.62, "Vzz_axis": "towards a neighbouring Si", "isotope": "33S", "quadrupole_coupling_size_MHz": 14.2, "highest_NQR_line_MHz": 7.52}, "S2": {"Vzz_1e21_V_per_m2": 9.58, "asymmetry": 0.21, "Vzz_axis": "towards a neighbouring Si", "isotope": "33S", "quadrupole_coupling_size_MHz": 16.1, "highest_NQR_line_MHz": 8.1}, "S3": {"Vzz_1e21_V_per_m2": 9.79, "asymmetry": 0.53, "Vzz_axis": "towards a neighbouring Si", "isotope": "33S", "quadrupole_coupling_size_MHz": 16.4, "highest_NQR_line_MHz": 8.59}, "S4": {"Vzz_1e21_V_per_m2": 8.72, "asymmetry": 0.23, "Vzz_axis": "towards a neighbouring Si", "isotope": "33S", "quadrupole_coupling_size_MHz": 14.6, "highest_NQR_line_MHz": 7.38}, "S5": {"Vzz_1e21_V_per_m2": 10.1, "asymmetry": 0.61, "Vzz_axis": "towards a neighbouring Si", "isotope": "33S", "quadrupole_coupling_size_MHz": 17.0, "highest_NQR_line_MHz": 9.03}, "S6": {"Vzz_1e21_V_per_m2": 10.1, "asymmetry": 0.24, "Vzz_axis": "towards a neighbouring Si", "isotope": "33S", "quadrupole_coupling_size_MHz": 17.0, "highest_NQR_line_MHz": 8.57}, "S7": {"Vzz_1e21_V_per_m2": 9.51, "asymmetry": 0.67, "Vzz_axis": "towards a neighbouring Si", "isotope": "33S", "quadrupole_coupling_size_MHz": 16.0, "highest_NQR_line_MHz": 8.55}, "S8": {"Vzz_1e21_V_per_m2": 8.03, "asymmetry": 0.61, "Vzz_axis": "towards a neighbouring Si", "isotope": "33S", "quadrupole_coupling_size_MHz": 13.5, "highest_NQR_line_MHz": 7.14}}}, "structure": {"cell": {"a": 15.332, "b": 9.339, "c": 10.275, "beta": 120.74}, "sites": [["Ra", "4a", 0, 0.0562, 0], ["Y", "4a", 0.1612, 0.4034, 0.4907], ["Y", "4a", 0.3174, 0.0756, 0.0058], ["Si", "4a", 0.2378, 0.2725, 0.2255], ["Si", "4a", 0.3943, 0.2174, 0.7602], ["S", "4a", 0.1619, 0.268, 0.9832], ["S", "4a", 0.1794, 0.1504, 0.3441], ["S", "4a", 0.2212, 0.4843, 0.2832], ["S", "4a", 0.2455, 0.1465, 0.6977], ["S", "4a", 0.3746, 0.4216, 0.6622], ["S", "4a", 0.3802, 0.185, 0.2898], ["S", "4a", 0.4782, 0.0929, 0.6913], ["S", "4a", 0.4828, 0.2081, 0.0019]], "relaxed_in": "r²SCAN", "starting_structure": "a guess, made by putting other elements into another crystal's structure, with its cell estimated from like compounds, by learned potentials and a fit to DFT's volumes"}, "ground_state": {"method": "r²SCAN", "program": "dft", "energy_above_hull_meV_per_atom": 6, "magnetic_order": "none"}, "notes_on_the_results": {"notes": ["By Löwdin's projections, S3's p orbital along the axis of Vzz holds 1.37 electrons, and the two across it 1.67 each on average; S5's p orbital along the axis of Vzz holds 1.37 electrons, and the two across it 1.67 each on average; S6's p orbital along the axis of Vzz holds 1.36 electrons, and the two across it 1.68 each on average. These counts move charge from anions to cations, so they compare only between sites with like neighbours, and to about 0.03 electron. In our tests such counts followed large changes of a gradient, but not always those of about 10%.", "Where the asymmetry is near 1, Vzz's sign and axis say little."]}, "run_times": {"this_property": ["r²SCAN single point with electric field gradients (26 atoms, 60 k-points): 22 s on 16 vCPUs (Intel Xeon).", "r²SCAN single point (26 atoms, 60 k-points): 42 s on 16 vCPUs (Intel Xeon).", "Together these used 17 vCPU-minutes."]}}